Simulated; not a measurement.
{"formula": "Ba3Ca(CN2)N2", "space_group": "Pnma", "property": "electric field gradients and quadrupole couplings", "method": {"name": "r²SCAN", "program": "dft", "known_error": "In our tests on 74 crystals, 83 quadrupole couplings of various elements lay typically 10% from the measured ones, and within 25% four times in five, though small ones can be far off."}, "notes": ["The gradients are for atoms at rest. Vzz is the tensor's principal value of largest size. A coupling is the size of eQVzz/h, for the isotope's tabulated quadrupole moment Q (Stone, IAEA, INDC(NDS)-0833, 2021). A site's number counts its element's sites in the structure's order.", "The remaining notes are on the crystal's structure and ground state.", "The gap in r²SCAN is typically 20 to 30% too narrow, by our tests."], "caution": "Some of these results are doubtful; see the notes after them.", "values": {"sites": {"Ba1": {"Vzz_1e21_V_per_m2": 16.4, "asymmetry": 0.01, "isotope": "137Ba", "quadrupole_coupling_size_MHz": 93.7, "highest_NQR_line_MHz": 46.8}, "Ba2": {"Vzz_1e21_V_per_m2": -7.35, "asymmetry": 0.2, "isotope": "137Ba", "quadrupole_coupling_size_MHz": 41.9, "highest_NQR_line_MHz": 21.1}, "Ba3": {"Vzz_1e21_V_per_m2": 7.4, "asymmetry": 0.56, "isotope": "137Ba", "quadrupole_coupling_size_MHz": 42.2, "highest_NQR_line_MHz": 22.2}, "Ca": {"Vzz_1e21_V_per_m2": 5.01, "asymmetry": 0.45, "isotope": "43Ca", "quadrupole_coupling_size_MHz": 4.95, "highest_NQR_line_MHz": 1.04}, "C": {"Vzz_1e21_V_per_m2": -3.79, "asymmetry": 0.0}, "N1": {"Vzz_1e21_V_per_m2": -0.95, "asymmetry": 0.39, "Vzz_axis": "along b", "isotope": "14N", "quadrupole_coupling_size_MHz": 0.468, "highest_NQR_line_MHz": 0.396}, "N2": {"Vzz_1e21_V_per_m2": -1.0, "asymmetry": 0.85, "Vzz_axis": "along b", "isotope": "14N", "quadrupole_coupling_size_MHz": 0.496, "highest_NQR_line_MHz": 0.477}, "N3": {"Vzz_1e21_V_per_m2": 1.49, "asymmetry": 0.1, "Vzz_axis": "towards a neighbouring Ca", "isotope": "14N", "quadrupole_coupling_size_MHz": 0.736, "highest_NQR_line_MHz": 0.57}, "N4": {"Vzz_1e21_V_per_m2": 1.44, "asymmetry": 0.75, "Vzz_axis": "at 65° to its shortest bond (to Ca)", "isotope": "14N", "quadrupole_coupling_size_MHz": 0.711, "highest_NQR_line_MHz": 0.666}}}, "structure": {"cell": {"a": 12.72, "b": 3.935, "c": 14.876}, "sites": [["Ba", "4c", 0.1011, 0.25, 0.1038], ["Ba", "4c", 0.1226, 0.25, 0.5373], ["Ba", "4c", 0.3369, 0.25, 0.253], ["Ca", "4c", 0.4027, 0.25, 0.8202], ["C", "4c", 0.1649, 0.25, 0.9132], ["N", "4c", 0.0717, 0.25, 0.891], ["N", "4c", 0.2578, 0.25, 0.937], ["N", "4c", 0.2947, 0.25, 0.6865], ["N", "4c", 0.4963, 0.25, 0.1317]], "relaxed_in": "r²SCAN", "starting_structure": "a guess, made by putting other elements into another crystal's structure, and relaxing or resizing it with learned potentials"}, "ground_state": {"method": "r²SCAN", "program": "dft", "energy_above_hull_meV_per_atom": 1, "magnetic_order": "none"}, "notes_on_the_results": {"notes": ["By Löwdin's projections, N2's p orbital along the axis of Vzz holds 1.40 electrons, and the two across it 1.35 each on average; N3's p orbital along the axis of Vzz holds 1.38 electrons, and the two across it 1.41 each on average; N4's p orbital along the axis of Vzz holds 1.38 electrons, and the two across it 1.43 each on average. These counts move charge from anions to cations, so they compare only between sites with like neighbours, and to about 0.03 electron. In our tests an imbalance of under 0.2 electron followed the gradient poorly.", "Where the asymmetry is near 1, Vzz's sign and axis say little."]}, "run_times": {"this_property": ["r²SCAN single point with electric field gradients (36 atoms, 56 k-points): 16 s on 16 vCPUs (AMD EPYC).", "r²SCAN single point (36 atoms, 56 k-points): 33 s on 16 vCPUs (AMD EPYC).", "Together these used 13 vCPU-minutes."]}}